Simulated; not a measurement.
{"formula": "Gd3Ga5O12", "space_group": "Ia-3d", "property": "the elastic constants, and the bulk, shear and Young's moduli", "method": {"name": "small strains, starting from the crystal as relaxed in r²SCAN", "program": "VASP 6.6.1", "run_in": "r²SCAN", "as_run": ["VASP strained the relaxed crystal, in r²SCAN."], "in_general": "The cell is strained slightly along each independent direction, its atoms are relaxed, and the elastic constants are read from the stresses, in the ground state's own method and magnetic order. The moduli are Hill's means for a dense polycrystal at 0 K. They say how a perfect crystal gives at first, and nothing of when it yields or breaks. Our DFT code, VASP or ABINIT gives the forces and stresses, and our own scripts fit the constants to them. Outside our DFT code they also relax the atoms, and they correct VASP's stress for its cutoff."}, "notes": ["VASP strained the relaxed crystal, in r²SCAN."], "values": {"bulk_modulus_in_GPa": 174, "shear_modulus_in_GPa": 87, "Young's_modulus_in_GPa": 223}, "structure": {"cell": {"a": 12.386}, "sites": [["Gd", "24c", 0.125, 0, 0.25], ["Ga", "16a", 0, 0, 0], ["Ga", "24d", 0.375, 0, 0.25], ["O", "96h", 0.0285, 0.0541, 0.6493]], "relaxed_in": "r²SCAN", "starting_structure": "a measured one from the Crystallography Open Database"}, "notes_on_the_results": {"notes": ["Elastic constants in GPa (atoms relaxed under strains of about 1%, averaged over magnetic domains): C₁₁ = 284, C₁₂ = 119, C₄₄ = 89.5.", "A polycrystal, by Hill's mean: bulk modulus 174 GPa, shear modulus 86.6 GPa, Young's modulus 223 GPa, Poisson's ratio 0.29."]}, "run_times": {"this_calculation": ["The learned potential PET-OMat, finite-difference Hessian to precondition DFT's relaxation, 5 runs (80 atoms): 18 to 34 s each on 4 vCPUs (Intel Xeon), summing to 2.4 min.", "VASP, r²SCAN relaxation in a fixed cell for the elastic constants, 5 runs (80 atoms, 3×3×3 k-mesh, spin-polarised): from 2.3 h (2 steps) to 5.0 h (3 steps) on 32 vCPUs, summing to 19 h.", "Together these used 619 vCPU-hours."]}}